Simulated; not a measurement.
{"material": "Fd-3m ZrW₂(110) on Fm-3m Co₂FeAl(110)", "family": "joints between two conductors", "design": {"substrate": "Co2FeAl", "film": "ZrW2", "fit": 1}, "method": "One abrupt interface between two stoichiometric slabs in vacuum, at 0 K, with the film strained to the substrate. Indices are on the axes of each space group's standard setting. Each crystal was relaxed beforehand in r²SCAN+rVV10 in VASP. The learned potential PET-MAD ranked its faces and endings, and with D3 chose the arrangement, and but for magnetic metals and some other magnets set the film's thinning and inner displacements and each slab's far face, which DFT holds as they are. r²SCAN+rVV10 in our DFT code (PAW, 480 eV, dipole correction) relaxed up to 6 Å on each side of the interface, and the same atoms of each slab alone, for up to three pairs of endings. The values are those of the pair with the highest work of separation less the cost of its two cuts, which is the potential's less what the bare slabs gain in DFT.", "check_against_measurements": {"summary": "The works were compared with published values for 30 pairs. The 6 pairs of solid elements, whose values rest on estimated surface energies, were 0.27 J/m² off (root mean square), but the 24 of a metal on a carbide, nitride or boride, mostly measured as liquid drops and then raised by 28% (the median by which the solid metals' calculated surface energies exceed their liquids' measured surface tensions), were 1.3 J/m² too high on average, and their differences hardly beat predicting none (1.15 against 1.26 J/m²). The work functions of 41 faces, nearly all of elements, were 0.31 eV off, and 0.11 eV too low on average. Works between other compounds, and the distance, are unchecked. About a fifth of the library was added after this comparison: most of its magnets, ordered alloys and semimetals, every crystal of over 24 atoms, and those with Pr, Nd or a noble gas.", "properties": {"work of separation": {"bar": "missed, with an error in a change of 1.18 J/m², against a bar of 0.45 and 1.44 for predicting no change", "least_change_taken_as_resolved": "1.45 J/m²"}, "contact potential": {"bar": "missed, with an error in a change of 0.41 eV, against a bar of 0.30 and 0.82 for predicting no change", "least_change_taken_as_resolved": "0.45 eV"}}}, "warnings": ["Nothing tests how far the two crystals would react in time, or whether this interface could be grown. Other faces, endings or oxygen contents can give very different values."], "substrate": {"formula": "Co2FeAl", "space_group": "Fm-3m", "lattice_lengths_A": [5.644, 5.644, 5.644], "face": "(110)", "cells_in_the_ending": 1, "outer_planes_before_relaxing": "Co₂FeAl, Co₂FeAl at 2.0 Å", "on_the_relaxed_bare_face": "each element's outermost atom lies at a depth of 0.0 Å for Al, 0.1 Å for Co and 0.1 Å for Fe", "bare_work_function_eV": 4.85}, "film": {"formula": "ZrW2", "space_group": "Fd-3m", "lattice_lengths_A": [7.607, 7.607, 7.607], "face": "(110)", "cells_in_the_ending": 1, "outer_planes_before_relaxing": "Zr₂W₂, W₂ at 1.3 Å, Zr₂W₂ at 2.7 Å", "on_the_relaxed_bare_face": "each element's outermost atom lies at a depth of 0.0 Å for W and 0.0 Å for Zr", "note": "The lattice lengths are the unstrained crystal's, and the bare levels the strained film's.", "bare_work_function_eV": 3.89}, "fit": "1 cell of ZrW₂(110) on 2 of Co₂FeAl(110), with [1-10] along [001], in 45.0 Å² and 78 atoms; the film is strained by +4.9% and +4.9% in the plane and −3.4% along its normal", "values": {"work_of_separation_J_per_m2": 4.39, "shortest_distance_across_A": 2.47, "contact_potential_eV": -0.96}, "standard_errors": {}, "definitions": {"work_of_separation_J_per_m2": "The energy to part the interface into two relaxed slabs, with the film still strained.", "shortest_distance_across_A": "The shortest distance between an atom of the substrate and one of the film.", "contact_potential_eV": "The film's work function less the substrate's, on the bare faces that join."}, "search": ["the learned potential PET-MAD, with D3's dispersion, relaxed 30 placings of 3 pairs of endings, and has a work of separation of 4.45 J/m² for this one", "Co₂FeAl ends, before relaxing and in one cell of its face, in Co₂FeAl, Co₂FeAl at 2.0 Å", "ZrW₂ ends, before relaxing and in one cell of its face, in Zr₂W₂, W₂ at 1.3 Å, Zr₂W₂ at 2.7 Å", "the potential has no spin, and was given Ni in place of Co and Cr in place of Fe", "in the search, ferromagnetic Co₂FeAl kept its bulk's structure throughout"], "other_endings": ["in the same DFT with ZrW₂ ending in W, Zr₂W₂ at 1.3 Å, W₂ at 2.7 Å (the cut goes through a plane of W₂, and leaves it partly filled, with W), which ranks 0.33 J/m² behind: contact potential −0.77 eV and work of separation 4.06 J/m², with a bare work function of 4.08 eV for ZrW₂ and W–Co nearest across (its joined cell's furthest atom, of W, moved 0.58 Å)", "in the same DFT with ZrW₂ ending in W₂, Zr₂W₂ at 1.3 Å, W₂ at 2.7 Å, which ranks 0.44 J/m² behind: contact potential −1.10 eV and work of separation 3.97 J/m², with a bare work function of 3.75 eV for ZrW₂ and W–Fe nearest across (its joined cell's furthest atom, of W, moved 0.57 Å)"], "bonding": "shortest distance across 2.47 Å (Zr–Co, the film's atom first); contacts within 1.17 times their covalent radii and 0.7 Å of both atoms' shortest: Zr–Co 4.4 per nm² at 2.47–2.53 Å, W–Co 8.9 per nm² at 2.52–2.55 Å, Zr–Fe 4.4 per nm² at 2.81–2.87 Å, W–Al 4.4 per nm² at 2.83–2.96 Å, Zr–Al 4.4 per nm² at 2.83–2.86 Å, W–Fe 4.4 per nm² at 2.85–3.02 Å", "structure": {"cell_A": [[0.0, 5.644, 0.0], [-7.981, 0.0, 0.0], [0.0, 0.0, 38.4]], "symbols": "Co Co Fe Al Co Co Fe Al Co Co Fe Al Co Co Fe Al Co Co Fe Al Co Co Fe Al Co Co Fe Al Co Co Fe Al Co Co Fe Al Co Co Fe Al Co Co Fe Al Co Co Fe Al W W Zr Zr W W W W Zr Zr W W W W Zr Zr W W W W Zr Zr W W W W Zr Zr W W", "substrate_atoms": 48, "positions_from_the_learned_potential_A": [[-3.99, 4.23, 7.44], [-3.99, 1.41, 7.44], [-2.0, 2.82, 7.44], [-2.0, 0.0, 7.44], [-2.0, 1.41, 9.44], [-2.0, 4.23, 9.44], [-3.99, 0.0, 9.44], [-3.99, 2.82, 9.44], [-3.99, 4.23, 11.43], [-3.99, 1.41, 11.43], [-2.0, 2.82, 11.43], [-2.0, 0.0, 11.43], [-2.0, 1.41, 13.43], [-2.0, 4.23, 13.43], [-3.99, 0.0, 13.43], [-3.99, 2.82, 13.43], [-3.99, 4.23, 15.42], [-3.99, 1.41, 15.42], [-2.0, 2.82, 15.42], [-2.0, 0.0, 15.42], [-2.0, 1.41, 17.42], [-2.0, 4.23, 17.42], [-3.99, 0.0, 17.42], [-3.99, 2.82, 17.42], [0.0, 4.23, 7.44], [0.0, 1.41, 7.44], [-5.99, 2.82, 7.44], [-5.99, 0.0, 7.44], [-5.99, 1.41, 9.44], [-5.99, 4.23, 9.44], [0.0, 0.0, 9.44], [0.0, 2.82, 9.44], [0.0, 4.23, 11.43], [0.0, 1.41, 11.43], [-5.99, 2.82, 11.43], [-5.99, 0.0, 11.43], [-5.99, 1.41, 13.43], [-5.99, 4.23, 13.43], [0.0, 0.0, 13.43], [0.0, 2.82, 13.43], [0.0, 4.23, 15.42], [0.0, 1.41, 15.42], [-5.99, 2.82, 15.42], [-5.99, 0.0, 15.42], [-5.99, 1.41, 17.42], [-5.99, 4.23, 17.42], [0.0, 0.0, 17.42], [0.0, 2.82, 17.42], [-3.92, 4.27, 30.96], [-7.73, 1.45, 30.96], [-0.84, 4.28, 29.74], [-2.83, 1.46, 29.74], [-5.83, 2.86, 29.87], [-5.83, 0.04, 29.87], [-7.85, 1.46, 28.55], [-3.8, 4.28, 28.55], [-4.84, 1.46, 27.25], [-6.81, 4.28, 27.25], [-1.84, 0.05, 27.23], [-1.83, 2.87, 27.22], [-3.83, 4.28, 25.91], [-7.82, 1.46, 25.91], [-0.85, 4.28, 24.61], [-2.82, 1.46, 24.61], [-5.83, 2.87, 24.61], [-5.83, 0.05, 24.61], [-7.81, 1.46, 23.29], [-3.84, 4.28, 23.3], [-4.86, 1.45, 22.05], [-6.78, 4.28, 22.05], [-1.83, 0.05, 22.03], [-1.83, 2.87, 22.0], [-3.81, 4.26, 20.64], [-7.83, 1.46, 20.64], [-0.76, 4.34, 19.67], [-2.9, 1.4, 19.67], [-5.84, 2.85, 19.54], [-5.8, 0.03, 19.54]], "relaxed_positions_A": [[-3.99, 4.23, 7.44], [-3.99, 1.41, 7.44], [-2.0, 2.82, 7.44], [-2.0, 0.0, 7.44], [-2.0, 1.41, 9.44], [-2.0, 4.23, 9.44], [-3.99, 0.0, 9.44], [-3.99, 2.82, 9.44], [-3.99, 4.23, 11.43], [-3.99, 1.41, 11.43], [-2.0, 2.82, 11.43], [-2.0, 0.0, 11.43], [-1.99, 1.41, 13.43], [-2.0, 4.23, 13.42], [-3.99, 0.0, 13.43], [-3.99, 2.82, 13.43], [-4.01, 4.23, 15.44], [-3.99, 1.41, 15.45], [-2.0, 2.83, 15.43], [-2.0, -0.01, 15.39], [-2.0, 1.38, 17.35], [-1.98, 4.26, 17.43], [-3.98, -0.03, 17.42], [-3.98, 2.9, 17.46], [0.0, 4.23, 7.44], [0.0, 1.41, 7.44], [-5.99, 2.82, 7.44], [-5.99, 0.0, 7.44], [-5.99, 1.41, 9.44], [-5.99, 4.23, 9.44], [0.0, 0.0, 9.44], [0.0, 2.82, 9.44], [0.0, 4.23, 11.43], [0.0, 1.41, 11.43], [-5.99, 2.82, 11.43], [-5.99, 0.0, 11.43], [-5.99, 1.41, 13.43], [-5.98, 4.23, 13.43], [0.0, -0.0, 13.43], [-0.0, 2.83, 13.43], [-0.0, 4.23, 15.45], [0.02, 1.42, 15.43], [-5.99, 2.82, 15.41], [-5.99, 0.0, 15.41], [-5.92, 1.4, 17.46], [-6.06, 4.25, 17.46], [-0.01, 0.03, 17.4], [0.0, 2.73, 17.48], [-3.96, 4.26, 30.95], [-7.77, 1.44, 30.95], [-0.88, 4.26, 29.73], [-2.86, 1.44, 29.73], [-5.86, 2.85, 29.86], [-5.86, 0.02, 29.86], [-7.88, 1.44, 28.54], [-3.84, 4.26, 28.54], [-4.88, 1.44, 27.24], [-6.84, 4.26, 27.24], [-1.87, 0.03, 27.22], [-1.87, 2.85, 27.21], [-3.87, 4.27, 25.9], [-7.86, 1.44, 25.9], [-0.89, 4.26, 24.6], [-2.85, 1.44, 24.61], [-5.86, 2.85, 24.6], [-5.86, 0.03, 24.6], [-7.84, 1.44, 23.3], [-3.88, 4.26, 23.3], [-4.9, 1.44, 22.05], [-6.83, 4.26, 22.06], [-1.88, 0.03, 22.05], [-1.88, 2.85, 22.05], [-3.88, 4.26, 20.63], [-7.86, 1.44, 20.65], [-0.85, 4.29, 19.69], [-2.88, 1.42, 19.65], [-5.88, 2.86, 19.56], [-5.87, 0.01, 19.56]], "largest_force_eV_per_A": 0.072}, "run_times": ["structure search with the learned potential PET-MAD and D3 (78 atoms): 174 s on 16 vCPUs (AMD EPYC).", "r²SCAN+rVV10 relaxation of a slab in our DFT code, 7 runs (30 to 78 atoms): 73 to 3,057 s each on 16 vCPUs (Intel Xeon).", "r²SCAN+rVV10 single point of a slab in our DFT code, 7 runs (30 to 78 atoms): 34 to 1,216 s each on 16 vCPUs (AMD EPYC, Intel Xeon)."]}